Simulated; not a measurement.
{"step": "CH2C(O)CHC(CH2)O* + O* → CH2C(O)CHC(CH)O* + OH*", "face": "Co(0001)", "about": "Part of a network of reactions for the thermal atomic layer deposition of Co on itself. The slab was cut from the crystal at rev-vdW-DF2's lattice (a = 2.478, c = 4.003 Å), and is 6.0 Å thick, with its lowest 50% of atoms held. It's a magnet in rev-vdW-DF2, with up to 1.7 μB on an atom, and the learned potentials that proposed its structures take no spin. In rev-vdW-DF2's tests of this slab with Cl, CO and an adatom, a finer k-mesh than the energies' moved an energy of adsorption by up to 0.02 eV (1.2%), a wider cell (where the site was the same) by 0.01 eV (0.7%), and more held layers by 0.02 eV (0.9%), where the percentages are of those energies' mean size. r²SCAN+rVV10 makes the clean slab a stronger magnet than rev-vdW-DF2 does (1.80 μB an atom against 1.67), and can stand apart on it: counted from CH₄ and H₂, it puts a C atom 0.67 eV higher, against at most 0.13 on the pure metals without spin.", "method": "Plane-wave PAW DFT in our DFT code. rev-vdW-DF2 made the structures and vibrations, from starts that learned potentials proposed, and r²SCAN+rVV10, optB88-vdW and RPBE are single points on those structures. optB88-vdW is close kin to rev-vdW-DF2, so their agreement shows little, and RPBE has no dispersion, so it binds large fragments too weakly. A star marks what is adsorbed. Each fragment is alone in its cell on a clean face, where a film that grows is crowded and rough. Energies are electronic, with no zero-point energy unless they say so. The slab is Co64, with its lowest 32 atoms held, in a cell of 0.85 nm² by 22.5 Å, with a dipole correction. Its k-mesh is 2×2 shifted for structures and 3×3 shifted for energies, which are extrapolated from a Gaussian smearing of 0.2 eV. Each energy had a search for lower electronic states. rev-vdW-DF2's also tested for a magnet, and the other methods have spin only where it found one. Wavenumbers are with the slab held still, so by the reduced mass the stretch of a bond to one of its atoms is too low, by up to about half where that atom is much the lighter. Reactants and products are each at their lowest found, and apart, from runs that aren't among those timed here. Atoms count as bonded within 1.22 times the sum of their covalent radii plus 0.1 Å, and hollows of different stacking aren't told apart.", "search": "The learned potential PET-MAD began 18 scans and 40 guesses with the bonds half made, and refined the lowest, which it also tried at 24 other places. Another learned potential climbed from 32 copies of the lowest tops. DFT tried 4 of the lowest paths, and a lower one may exist. Moves between sites and conformers are taken to be faster than the step. One calculator jumped between all these structures, which is the likely cause of any warning on its trajectory's energy.", "known_errors": ["Against 15 barriers of small molecules on Ru, Rh, Ir and NiAl, derived from measurements (three are those of functionals that match molecular beams, one of them RPBE), the mean absolute error was 0.41 eV (46% of the mean size) in rev-vdW-DF2, 0.50 (55%) in r²SCAN+rVV10, 0.35 (39%) in optB88-vdW and 0.16 (18%) in RPBE. On average rev-vdW-DF2 put the 7 from the gas 0.56 eV (77%) too low, the 5 splittings on the surface 0.29 eV (31%) too low and the 3 recombinations 0.28 eV (22%) too high. In rev-vdW-DF2, 29 differences between them of over 0.2 eV (0.87 on average) were 58% off, and 86% had the right sign. So rev-vdW-DF2 missed our pass mark (0.2 eV and 25%, with differences under 50% off and 85% right in sign). RPBE met it. Trends between faces are barely tested. No measured case had a halogen, a precursor or a large ligand, or was on Mo or a silicide.", "A random 162 steps were searched again on PET-MAD alone, about three times as hard and from another seed. In rev-vdW-DF2 its top was over 0.1 eV lower (about 14% of a typical barrier) in 24, and that much higher in 11. Only 10 of the lower ones were converged saddles that lead to the products, and those were at most 0.5 eV lower.", "As a test of the program alone, VASP made r²SCAN+rVV10 single points on the same structures for 1099 steps of smaller fragments without spin. Its barriers differed from our DFT code's by a mean 0.004 eV (0.6% of their mean size), and by at most 0.03."], "outcome": "The top is a saddle that was converged on DFT's forces, with a negative curvature along its mode. DFT relaxations from its two sides gave the structures before and after it. Those could stop at 0.05 eV/Å, so either may be a shelf and no true minimum.", "top_above_the_reactants_eV": {"rev-vdW-DF2": 1.56, "r²SCAN+rVV10": 1.63, "optB88-vdW": 1.62, "RPBE": 1.54, "range": "0.09 eV, 6% of their mean size (0.07 eV without RPBE)"}, "reaction_energy_eV": {"rev-vdW-DF2": 0.52, "r²SCAN+rVV10": 0.25, "optB88-vdW": 0.56, "RPBE": 0.56, "range": "0.31 eV, 66% of their mean size (0.31 eV without RPBE)", "signs": "agree"}, "rates": {"about": "By transition-state theory, at kT/h over the highest in free energy of the top and the two sides, with no tunnelling, diffusion or count of equivalent paths. Where two fragments meet, a constant is per site, and is to be multiplied by both coverages. The adsorbate's atoms vibrate harmonically on a rigid slab, with imaginary modes and those under 50 cm⁻¹ raised to that, which understates the entropy of what is loosely bound.", "°C": [200, 300, 400], "forward": {"rev-vdW-DF2_zero_point_change_to_the_top_eV": -0.15, "rev-vdW-DF2_prefactor_over_the_top_at_300_°C_per_s": "1.1e+13", "log10_rate_constant_per_s": {"rev-vdW-DF2": [-2.0, 0.7, 2.6], "r²SCAN+rVV10": [-2.8, 0.1, 2.0], "optB88-vdW": [-2.6, 0.2, 2.1], "RPBE": [-1.8, 0.8, 2.7], "range": [1.0, 0.7, 0.7], "range_without_RPBE": [0.8, 0.6, 0.6]}}, "backward": {"rev-vdW-DF2_zero_point_change_to_the_top_eV": -0.12, "rev-vdW-DF2_prefactor_over_the_top_at_300_°C_per_s": "9.1e+12", "log10_rate_constant_per_s": {"rev-vdW-DF2": [3.2, 4.9, 6.1], "r²SCAN+rVV10": [-0.5, 1.9, 3.5], "optB88-vdW": [3.0, 4.7, 6.0], "RPBE": [3.7, 5.4, 6.5], "range": [4.2, 3.5, 3.0], "range_without_RPBE": [3.7, 3.0, 2.6]}}}, "in_rev-vdW-DF2": {"apart": {"CH2C(O)CHC(CH2)O*": "C to 2 Co (×2); C to 1 Co (×2); O to 2 Co (×2)", "O*": "O to 3 Co", "CH2C(O)CHC(CH)O*": "C to 3 Co; C to 1 Co (×3); O to 2 Co (×2); C to 2 Co", "OH*": "O to 3 Co"}, "along_the_path": {"before": {"eV_against_the_top_on_the_structures_mesh": -1.11, "parting_C1–H2_Å": 1.09, "forming_H2–O13_Å": 2.41, "bonded": "C to 1 Co (×4); O to 1 Co (×2); C to 3 Co; O to 3 Co"}, "top": {"eV_against_the_top_on_the_structures_mesh": 0.0, "parting_C1–H2_Å": 1.48, "forming_H2–O13_Å": 1.21, "bonded": "C to 3 Co; C to 1 Co (×4); O to 1 Co; O to 2 Co (×2)"}, "after": {"eV_against_the_top_on_the_structures_mesh": -0.78, "parting_C1–H2_Å": 3.81, "forming_H2–O13_Å": 0.97, "bonded": "C to 3 Co; C to 1 Co (×4); O to 1 Co; O to 2 Co; O to 3 Co"}}, "at_the_top": {"bonds_to_the_slab_Å": {"C1–Co(s)": [2.06, 2.1, 2.3], "C4–Co(s)": [2.07], "O5–Co(s)": [1.92], "C6–Co(s)": [2.16], "C8–Co(s)": [2.07], "C9–Co(s)": [2.1], "O12–Co(s)": [2.01, 2.16], "O13–Co(s)": [1.9, 1.9]}, "own_bonds_Å": {"C1–C4": 1.46, "C4–O5": 1.32, "C4–C6": 1.44, "C6–C8": 1.46, "C8–C9": 1.44, "C8–O12": 1.35, "H2–O13": 1.21}, "bader_charge_e": -2.23, "bader_charges_e": {"C1": -0.51, "C4": 0.61, "O5": -1.07, "C6": -0.13, "C8": 0.49, "C9": -0.23, "O12": -1.06, "O13": -0.99}, "work_function_eV": {"clean": 5.21, "with_it": 4.89}, "d_band_centre_of_the_bonded_atoms_when_clean_eV": -1.39, "moment_of_the_cell_μB": {"clean": 106.89, "with_it": 105.99}, "largest_move_of_a_slab_atom_Å": 0.16, "wavenumbers_cm-1": "1480i 113 132 156 233 267 282 302 312 325 356 382 414 464 500 537 571 610 644 674 731 762 834 912 928 969 1006 1114 1160 1201 1256 1285 1351 1363 1378 2854 2866 3045 3047", "structure_Å": "C1 0.00 0.00 1.65; H2 -1.47 -0.07 1.74; H3 0.29 -0.92 2.21; C4 0.72 1.22 1.99; O5 0.11 2.40 1.94; C6 2.16 1.12 2.08; H7 2.60 0.21 2.50; C8 3.10 2.22 1.88; C9 2.80 3.63 1.84; H10 3.68 4.26 2.10; H11 1.87 3.96 2.31; O12 4.38 1.81 1.71; O13 -2.60 -0.38 1.41; Co(s) 0.17 -1.62 0.03; Co(s) -1.09 0.50 -0.02; Co(s) 1.39 0.52 0.16; Co(s) 0.07 2.73 0.06; Co(s) 2.61 2.75 -0.05; Co(s) 5.14 2.66 0.05; Co(s) 3.91 0.54 0.03; Co(s) -2.38 -1.68 0.04; Co(s) -3.55 0.52 0.04"}}, "doubts": ["Some of these results are doubtful; see the notes after them."], "notes_on_the_results": {"doubts": ["CH2C(O)CHC(CH)O* changes the cell's moment by -1.7 μB in rev-vdW-DF2, but by +0.5 in r²SCAN+rVV10, so their magnetic states may differ.", "The top changes the cell's moment by -0.9 μB in rev-vdW-DF2, but by +1.2 in r²SCAN+rVV10, so their magnetic states may differ."]}, "run_times": ["a search for a fragment's poses with the learned potential PET-MAD (76 atoms): 588 s on 16 vCPUs (AMD EPYC).", "a search for a step's saddles with the learned potential PET-MAD (77 atoms): 2,048 s on 16 vCPUs (AMD EPYC).", "rev-vdW-DF2 search for a saddle and its ends in our DFT code, with the learned potential PET-MAD choosing the steps, 2 runs (77 atoms): 1,174 to 1,562 s each on 16 vCPUs (AMD EPYC, Intel Xeon).", "rev-vdW-DF2 relaxation of a slab in our DFT code (64 atoms): 82 s on 16 vCPUs (Intel Xeon).", "rev-vdW-DF2 single point on a slab in our DFT code, with a search for lower electronic states, 3 runs (64 to 77 atoms): 138 to 306 s each on 16 vCPUs (Intel Xeon).", "r²SCAN+rVV10 single point on a slab in our DFT code, with a search for lower electronic states, 2 runs (64 to 77 atoms): 241 to 957 s each on 16 vCPUs (AMD EPYC, Intel Xeon).", "optB88-vdW single point on a slab in our DFT code, with a search for lower electronic states, 2 runs (64 to 77 atoms): 268 to 277 s each on 16 vCPUs (Intel Xeon).", "RPBE single point on a slab in our DFT code, with a search for lower electronic states, 2 runs (64 to 77 atoms): 124 to 475 s each on 16 vCPUs (AMD EPYC, Intel Xeon).", "searches for saddles and their ends with a learned potential, and not DFT (77 atoms): 17 s on one shared H100.", "rev-vdW-DF2 force constants of an adsorbate by finite differences in our DFT code, 3 runs (77 atoms): 472 to 632 s each on 16 vCPUs (AMD EPYC, Intel Xeon)."]}